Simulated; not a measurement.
{"formula": "Rb3ZnNi2F9", "space_group": "P-3m1", "property": "electric field gradients and quadrupole couplings", "method": {"name": "r²SCAN+U (U = 2.4 eV on Ni)", "program": "our DFT code", "known_error": "In our tests on 74 crystals, none a known magnet or with a U, 83 quadrupole couplings lay typically 10% from the measured ones, but small ones can be far off, and in four salts with nearly degenerate d orbitals Fe's Mössbauer splittings were mostly 1.6 to 3 times too large."}, "notes": ["The gradients are for atoms at rest. Vzz is the tensor's principal value of largest size. A coupling is the size of eQVzz/h, for the isotope's tabulated quadrupole moment Q (Stone, IAEA, INDC(NDS)-0833, 2021). A site's number counts its element's sites in the structure's order.", "The gradient at Ni is less sure than the known error says. In our repeats of gradients over 0.3 × 10²¹ V/m² that passed our other checks, our DFT code's and VASP's sizes differed by over a quarter at 17 of 48 sites of Ni and 12 of 44 of Ir, against 4% of all others.", "The gradients are those of the magnetic state, whose order, uneven filling of the orbitals or slight distortion can give a site a gradient or an asymmetry that the structure's symmetry forbids. Where it makes a site's atoms differ, the largest is given. An NQR line leaves out the hyperfine field of that order, which would split it.", "The remaining notes are on the crystal's structure and ground state.", "In our tests on five chlorides and bromides, the gap in r²SCAN with a U was up to 1.5 eV too narrow. We have tested no fluoride, whose gap may be several eV too narrow.", "r²SCAN+U can choose the wrong magnetic order, or give one to a crystal that really has none."], "caution": "The crystal's structure or ground state is in some doubt; see the notes after the results.", "values": {"sites": {"Rb1": {"Vzz_1e21_V_per_m2": 0.17, "asymmetry": 0.0, "isotope": "87Rb", "quadrupole_coupling_size_MHz": 0.55, "highest_NQR_line_MHz": 0.275}, "Rb2": {"Vzz_1e21_V_per_m2": -0.082, "asymmetry": 0.0, "isotope": "87Rb", "quadrupole_coupling_size_MHz": 0.265, "highest_NQR_line_MHz": 0.132}, "Zn": {"Vzz_1e21_V_per_m2": 0.0}, "Ni": {"Vzz_1e21_V_per_m2": 0.007, "asymmetry": 0.0, "isotope": "61Ni", "quadrupole_coupling_size_MHz": 0.026, "highest_NQR_line_MHz": 0.013}, "F1": {"Vzz_1e21_V_per_m2": 11.4, "asymmetry": 0.0}, "F2": {"Vzz_1e21_V_per_m2": 10.8, "asymmetry": 0.0}}}, "structure": {"cell": {"a": 5.779, "c": 7.078}, "sites": [["Rb", "1a", 0, 0, 0], ["Rb", "2d", "1/3", "2/3", 0.3325], ["Zn", "1b", 0, 0, 0.5], ["Ni", "2d", "1/3", "2/3", 0.8337], ["F", "3e", 0.5, 0, 0], ["F", "6i", 0.1674, 0.8326, 0.6675]], "relaxed_in": "r²SCAN+U (U = 2.4 eV on Ni)", "starting_structure": "a calculated one from the Alexandria database"}, "ground_state": {"method": "r²SCAN+U", "program": "our DFT code", "energy_above_hull_meV_per_atom": 2, "magnetic_order": "antiferromagnetic"}, "notes_on_the_results": {"notes": ["At Zn, Vzz is under 0.005 in size, and is counted as zero.", "The remaining notes are on the crystal's structure and ground state.", "In rougher runs, whose k-points may differ, another magnetic order lies only 1.1 meV per Ni above the one that is given, and has a gap in r²SCAN+U that is about 0.3 eV narrower."]}, "run_times": {"this_property": ["Our DFT code, r²SCAN+U single point with electric field gradients (15 atoms, 243 k-points, spin-polarised): 18 s on 16 vCPUs (Intel Xeon)."]}}